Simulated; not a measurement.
{"subject": "A step of wet etching: the Ge–Si bond of GeH₂(OH)–SiH₃, attacked in water by OH⁻ with N(CH₃)₄⁺, with 3 further water molecules", "context": "The cluster is a free molecule that stands for one site of SiGe, with no lattice to hold it. The etchant is met in concentrated TMAH. Clusters and etchants are crossed systematically, so this needn't be a workable etch, and one step's rate isn't a film's etch rate.", "cluster_smiles": "[OH][GeH2:1][SiH3:2]", "etchant_smiles": "[OH-:3].C[N+](C)(C)C", "numbered_atoms": "1 is the centre, 2 leaves it, and 3 or an atom like it attacks. Protons on N, O, S and halogens are free to move, so the names are of the starting forms.", "total_charge": 0, "method": {"search": "A learned potential (OrbMol-v2), with a correction for the solvent that we fitted to DFT, searched at random for the complexes, intermediates and saddles, with protons passing directly or by way of the other molecules. It kept only paths on which the named etchant breaks the named bond, though a water may bind the centre too, and which leave the cluster's other bonds whole. So an attack by another of the molecules, on another bond or on a capping group may be faster. Most of that search ran on a quicker network that we taught to copy the potential, which then refined the lowest. All structures are closed shells, so no path by way of radicals, or of the solid's own electrons and holes, was searched.", "structures_and_vibrations": "B3LYP-D4 in PySCF, in a C-PCM continuum of water with SMD's radii (but at least 2 Å for metals), then converged the lowest candidates, followed each saddle downhill to both its ends by relaxations in short steps, and gave the vibrations, by differences of its forces. Its basis is def2-SVP on H to F, and def2-TZVP on heavier atoms without the main groups' f functions, with diffuse functions on N, chalcogens and halogens. Every structure, vibration and energy here is from DFT or beyond. ", "energies": "Final energies are single points by PySCF, in the def2-TZVPD basis with density fitting, in SMD's continuum of water at 25 °C, with SMD18's radii for Br and I and at least 2 Å for each metal. Elements past Kr have def2's scalar-relativistic core potentials, and there is no other relativity, no spin–orbit coupling and no counterpoise correction. The second continuum is C-PCM, with 1.2 times the van der Waals radii (1.32 Å for H, and at least 2.4 Å for metals) and no surface tensions. The values in a vacuum are on the same structures. There most ions with two or more negative charges don't bind their last electrons, which only the basis holds in. CCSD(T) is a composite estimate of its basis limit in a vacuum, with ωB97M-V's solvation energy added: Hartree–Fock in quadruple zeta, MP2's correlation extrapolated from triple and quadruple zeta (both by PySCF), and Psi4's DLPNO-CCSD(T) less its local MP2 in triple zeta, with its normal cut-offs, but for a tight one on pairs and looser ones on triples. The bases are jun-cc-pV(n+d)Z for H, B to F and Al to Cl, cc-pwCVnZ for the d block, and aug-cc-pwCVnZ less its highest diffuse shell for the heavier p block, with core potentials from Cu on. The d block's outer cores and the heavier p block's d shells are correlated, and other cores are frozen. On 14 small reactions of ours, the local approximation was 0.014 eV (0.6% of their mean size) from canonical CCSD(T) on average, and at most 0.04 eV (3%), and bound every complex a little too weakly.", "charges_and_bond_orders": "Charges, Wiberg's bond orders (both in intrinsic atomic orbitals) and frontier levels are ωB97M-V's in SMD. Atoms are numbered by their lines in that point's own structure, and angles are in degrees.", "free_energies": "A free energy adds to each method's energy the zero-point and thermal terms of a rigid rotor and harmonic oscillator, with Grimme's free-rotor entropy for soft modes, at 1 mol/L. Each state is the lowest arrangement that was found for it, with no symmetry number or entropy of conformers, so values are for one bond. Changes of conformer and of hydrogen bonds, the moves of protons away from an intermediate's centre or within the reactants' and products' complexes, and a metal's uptake of water are all taken to be fast.", "barriers_and_rates": "The barrier is the largest rise in free energy along the path, from the separate reactants, their complex, or any intermediate that is reached before that rise's top. B3LYP-D4, with estimated thermal terms, judges which minima off the path are so reached. But where such a minimum seemed deep enough to raise the barrier, and its way in lay within about 30 kJ/mol of that top, ωB97M-V at 25 °C settles it for all methods. Every method's barrier is along the path that is lowest by ωB97M-V, which needn't be its own lowest. Rates are Eyring's, with no tunnelling or recrossing. The continuum is that of pure water at 25 °C at every temperature, which is a rough stand-in for a hot or concentrated bath, and its own entropy is counted in the energy. Bringing molecules together costs a gas's entropy here, so a barrier from the separate reactants probably grows too fast with temperature, by roughly 15 kJ/mol in 100 K, and these rates give no reliable activation energy."}, "known_errors": "These calculations missed their check against measurements, in every method. On 31 measured rates of molecules in water, ωB97M-V's barriers are 13 kJ/mol (17%) off on average, which is over a hundredfold in rate. It orders 49 of 53 clearly different pairs of molecules' rates rightly, but its differences are about as far off as the measured ones are large. Against 19 etch rates of Si, Ge and their compounds, each taken as one site's barrier, it's 27 kJ/mol (30%) off, and orders only 16 of 21 clear pairs rightly, so it doesn't predict selectivities. Its 22 activation energies are 30 kJ/mol (51%) too low on average. No molecule tested an oxidation, fluoride's attack on Si, or any bond of Si or Ge but Si–O, and nothing tested HfO₂, ZrO₂, a low-k film or any III–V compound but AlN. For bonds of Ge, ωB97M-V rightly makes SiGe slower than Si in TMAH, but with a barrier 40 kJ/mol (46%) too high. That of Ge in H₂O₂ is 57 (83%) too high, which wrongly makes it slower than Si there, though it really etches far faster. Water's own path also runs in such a bath, so a barrier above water's doesn't mean that this etchant slows the step. In our own tests, three new searches in place of the one, with an earlier and less thorough way of following them up, moved 102 barriers by 4 kJ/mol (6%) on average, 13 of them by over 10, and by at most 26. Converging and vibrating the structures again in a triple-zeta basis on every atom moved 21 smaller cases' barriers by 1.2 kJ/mol (1.4%) on average, and by at most 4. The forces leave out the grid's response. Adding it, on a finer grid, moved 34 structures' free energies by 0.3 kJ/mol on average (0.4% of a typical barrier), and by at most 3.", "separate_reactants": {"about": "The zero of every level is the cluster alone at 1 mol/L, and the etchant together with its waters at 1 mol/L, each in the continuum. That leaves out the coming together of C₄H₁₂N⁺ and OH⁻ from a dilute bath, whose free energy is +6 kJ/mol by ωB97M-V at 1 mol/L, from three waters round each.", "cluster": {"centre": "Ge2", "centre's_charge": 0.67, "centre's_neighbours": [{"atoms": "Ge2–Si3", "group": "SiH₃, which leaves", "length_ang": 2.39, "bond_order": 0.98, "charge": 0.43}, {"atoms": "Ge2–O1", "group": "OH", "length_ang": 1.836, "bond_order": 0.74, "charge": -0.9, "hydrogen_bonds_accepted": 0, "angle_from_the_leaving_atom": 104}, {"atoms": "Ge2–H5", "group": "H", "length_ang": 1.544, "bond_order": 0.93, "charge": -0.11, "angle_from_the_leaving_atom": 114}, {"atoms": "Ge2–H6", "group": "H", "length_ang": 1.544, "bond_order": 0.93, "charge": -0.11, "angle_from_the_leaving_atom": 114}], "highest_filled_eV": -10.157, "lowest_empty_eV": 1.017}, "etchant_with_its_waters": {"molecules": "C₄H₁₂N⁺ + OH⁻ + 3 H₂O", "highest_filled_eV": -9.823}}, "mechanism": "associative: the centre takes a new group, and the bond breaks afterwards", "lowest_path_found": [{"point": "the reactants' complex", "molecules": "C₄H₁₂N⁺ + GeSiH₅O⁻ + 4 H₂O", "free_energy_at_25_C_kJ_per_mol": {"ωB97M-V": 6.5, "PBE0-D3(BJ)": 0.9, "r²SCAN-D4": -0.8, "LC-ωPBE-D3(BJ)": 5.8, "ωB97M-V in C-PCM": 1.7}, "energy_without_thermal_terms_by_ωB97M-V_kJ_per_mol": -52.5, "centre": "Ge2", "centre's_charge": 0.64, "centre's_neighbours": [{"atoms": "Ge2–Si3", "group": "SiH₃, which leaves", "length_ang": 2.403, "bond_order": 0.96, "charge": 0.37}, {"atoms": "Ge2–O1", "group": "O", "length_ang": 1.779, "bond_order": 0.87, "charge": -0.96, "hydrogen_bonds_accepted": 3, "angle_from_the_leaving_atom": 110}, {"atoms": "Ge2–H14", "group": "H", "length_ang": 1.555, "bond_order": 0.92, "charge": -0.12, "angle_from_the_leaving_atom": 110}, {"atoms": "Ge2–H15", "group": "H", "length_ang": 1.554, "bond_order": 0.91, "charge": -0.14, "angle_from_the_leaving_atom": 111}]}, {"point": "saddle 1", "what": "Between the two ends of its descents, Ge2–O4 forms and H33 moves from O4 to O10.", "unstable_mode_per_cm": "817i", "that_mode_mostly_changes": ["O10–H33", "O4–H33"], "free_energy_at_25_C_kJ_per_mol": {"ωB97M-V": 31.7, "PBE0-D3(BJ)": 32.1, "r²SCAN-D4": 27.9, "LC-ωPBE-D3(BJ)": 33.6, "ωB97M-V in C-PCM": 28.2}, "energy_without_thermal_terms_by_ωB97M-V_kJ_per_mol": -25.0, "centre": "Ge2", "centre's_charge": 0.64, "centre's_neighbours": [{"atoms": "Ge2–Si3", "group": "SiH₃, which leaves", "length_ang": 2.384, "bond_order": 0.97, "charge": 0.41}, {"atoms": "Ge2–O1", "group": "OH", "length_ang": 1.876, "bond_order": 0.65, "charge": -0.93, "hydrogen_bonds_accepted": 0, "angle_from_the_leaving_atom": 106}, {"atoms": "Ge2–O4", "group": "OH₂", "length_ang": 2.646, "bond_order": 0.13, "charge": -0.84, "hydrogen_bonds_accepted": 1, "angle_from_the_leaving_atom": 76}, {"atoms": "Ge2–H14", "group": "H", "length_ang": 1.542, "bond_order": 0.93, "charge": -0.11, "angle_from_the_leaving_atom": 115}, {"atoms": "Ge2–H15", "group": "H", "length_ang": 1.532, "bond_order": 0.94, "charge": -0.1, "angle_from_the_leaving_atom": 118}], "other_changing_bonds": [{"atoms": "O4–H33", "length_ang": 1.185, "bond_order": 0.46}, {"atoms": "O10–H33", "length_ang": 1.247, "bond_order": 0.41}]}, {"point": "intermediate 1", "what": "an adduct", "molecules": "C₄H₁₂N⁺ + GeSiH₇O₂⁻ + 3 H₂O", "free_energy_at_25_C_kJ_per_mol": {"ωB97M-V": 26.7, "PBE0-D3(BJ)": 29.4, "r²SCAN-D4": 26.8, "LC-ωPBE-D3(BJ)": 31.6, "ωB97M-V in C-PCM": 24.4}, "energy_without_thermal_terms_by_ωB97M-V_kJ_per_mol": -43.4, "centre": "Ge2", "centre's_charge": 0.65, "centre's_neighbours": [{"atoms": "Ge2–Si3", "group": "SiH₃, which leaves", "length_ang": 2.385, "bond_order": 0.97, "charge": 0.39}, {"atoms": "Ge2–O1", "group": "OH", "length_ang": 1.956, "bond_order": 0.54, "charge": -0.98, "hydrogen_bonds_accepted": 0, "angle_from_the_leaving_atom": 99}, {"atoms": "Ge2–O4", "group": "OH", "length_ang": 2.229, "bond_order": 0.31, "charge": -0.88, "hydrogen_bonds_accepted": 2, "angle_from_the_leaving_atom": 84}, {"atoms": "Ge2–H14", "group": "H", "length_ang": 1.534, "bond_order": 0.93, "charge": -0.12, "angle_from_the_leaving_atom": 121}, {"atoms": "Ge2–H15", "group": "H", "length_ang": 1.544, "bond_order": 0.92, "charge": -0.12, "angle_from_the_leaving_atom": 119}]}, {"point": "saddle 2", "what": "Between the two ends of its descents, Ge2–Si3 breaks.", "unstable_mode_per_cm": "66i", "that_mode_mostly_changes": ["Ge2–Si3"], "free_energy_at_25_C_kJ_per_mol": {"ωB97M-V": 82.8, "PBE0-D3(BJ)": 85.8, "r²SCAN-D4": 90.5, "LC-ωPBE-D3(BJ)": 98.7, "ωB97M-V in C-PCM": 75.4}, "energy_without_thermal_terms_by_ωB97M-V_kJ_per_mol": 18.4, "centre": "Ge2", "centre's_charge": 1.11, "centre's_neighbours": [{"atoms": "Ge2–Si3", "group": "SiH₃, which leaves", "length_ang": 3.352, "bond_order": 0.18, "charge": -0.28}, {"atoms": "Ge2–O1", "group": "OH", "length_ang": 1.827, "bond_order": 0.69, "charge": -0.86, "hydrogen_bonds_accepted": 1, "angle_from_the_leaving_atom": 76}, {"atoms": "Ge2–O4", "group": "OH", "length_ang": 1.839, "bond_order": 0.69, "charge": -0.85, "hydrogen_bonds_accepted": 1, "angle_from_the_leaving_atom": 174}, {"atoms": "Ge2–H14", "group": "H", "length_ang": 1.524, "bond_order": 0.91, "charge": -0.11, "angle_from_the_leaving_atom": 79}, {"atoms": "Ge2–H15", "group": "H", "length_ang": 1.531, "bond_order": 0.9, "charge": -0.1, "angle_from_the_leaving_atom": 78}]}, {"point": "intermediate 2", "what": "an intermediate with the bond broken and a new group on the centre", "molecules": "C₄H₁₂N⁺ + GeH₄O₂ + SiH₃⁻ + 3 H₂O", "free_energy_at_25_C_kJ_per_mol": {"ωB97M-V": 63.0, "PBE0-D3(BJ)": 66.0, "r²SCAN-D4": 66.5, "LC-ωPBE-D3(BJ)": 79.7, "ωB97M-V in C-PCM": 54.3}, "energy_without_thermal_terms_by_ωB97M-V_kJ_per_mol": 3.2, "centre": "Ge2", "centre's_charge": 1.15, "centre's_neighbours": [{"atoms": "Ge2–Si3", "group": "SiH₃, which leaves", "length_ang": 4.185, "bond_order": 0, "charge": -0.29}, {"atoms": "Ge2–O1", "group": "OH", "length_ang": 1.81, "bond_order": 0.75, "charge": -0.87, "hydrogen_bonds_accepted": 1, "angle_from_the_leaving_atom": 94}, {"atoms": "Ge2–O10", "group": "OH", "length_ang": 1.807, "bond_order": 0.76, "charge": -0.87, "hydrogen_bonds_accepted": 1, "angle_from_the_leaving_atom": 49}, {"atoms": "Ge2–H14", "group": "H", "length_ang": 1.529, "bond_order": 0.92, "charge": -0.1, "angle_from_the_leaving_atom": 70}, {"atoms": "Ge2–H15", "group": "H", "length_ang": 1.531, "bond_order": 0.92, "charge": -0.1, "angle_from_the_leaving_atom": 151}]}, {"point": "saddle 3", "what": "Between the two ends of its descents, H19 moves from O4 to Si3.", "unstable_mode_per_cm": "1210i", "that_mode_mostly_changes": ["O4–H19", "Si3–H19"], "free_energy_at_25_C_kJ_per_mol": {"ωB97M-V": 79.5, "PBE0-D3(BJ)": 76.5, "r²SCAN-D4": 68.2, "LC-ωPBE-D3(BJ)": 89.4, "ωB97M-V in C-PCM": 69.9}, "energy_without_thermal_terms_by_ωB97M-V_kJ_per_mol": 34.9, "centre": "Ge2", "centre's_charge": 1.13, "centre's_neighbours": [{"atoms": "Ge2–Si3", "group": "SiH₃, which leaves", "length_ang": 4.192, "bond_order": 0, "charge": 0.01}, {"atoms": "Ge2–O1", "group": "OH", "length_ang": 1.822, "bond_order": 0.71, "charge": -0.87, "hydrogen_bonds_accepted": 1, "angle_from_the_leaving_atom": 113}, {"atoms": "Ge2–O4", "group": "OH", "length_ang": 1.773, "bond_order": 0.86, "charge": -0.95, "hydrogen_bonds_accepted": 1, "angle_from_the_leaving_atom": 41}, {"atoms": "Ge2–H14", "group": "H", "length_ang": 1.537, "bond_order": 0.91, "charge": -0.13, "angle_from_the_leaving_atom": 71}, {"atoms": "Ge2–H15", "group": "H", "length_ang": 1.541, "bond_order": 0.9, "charge": -0.13, "angle_from_the_leaving_atom": 136}], "other_changing_bonds": [{"atoms": "Si3–H19", "length_ang": 1.822, "bond_order": 0.57}, {"atoms": "O4–H19", "length_ang": 1.26, "bond_order": 0.37}]}, {"point": "the products' complex", "molecules": "C₄H₁₂N⁺ + GeH₃O₂⁻ + SiH₄ + 3 H₂O", "free_energy_at_25_C_kJ_per_mol": {"ωB97M-V": -10.3, "PBE0-D3(BJ)": 1.7, "r²SCAN-D4": -8.1, "LC-ωPBE-D3(BJ)": -2.6, "ωB97M-V in C-PCM": -7.9}, "energy_without_thermal_terms_by_ωB97M-V_kJ_per_mol": -65.6, "centre": "Ge2", "centre's_charge": 1.13, "centre's_neighbours": [{"atoms": "Ge2–Si3", "group": "SiH₄, which leaves", "length_ang": 4.327, "bond_order": 0, "charge": 0.57}, {"atoms": "Ge2–O1", "group": "OH", "length_ang": 1.849, "bond_order": 0.67, "charge": -0.86, "hydrogen_bonds_accepted": 1}, {"atoms": "Ge2–O4", "group": "O", "length_ang": 1.744, "bond_order": 0.97, "charge": -1.03, "hydrogen_bonds_accepted": 2}, {"atoms": "Ge2–H14", "group": "H", "length_ang": 1.546, "bond_order": 0.88, "charge": -0.15}, {"atoms": "Ge2–H15", "group": "H", "length_ang": 1.542, "bond_order": 0.89, "charge": -0.14}]}], "barrier": {"at_25_C_kJ_per_mol": {"ωB97M-V": 82.8, "PBE0-D3(BJ)": 85.8, "r²SCAN-D4": 91.2, "LC-ωPBE-D3(BJ)": 98.7, "ωB97M-V in C-PCM": 75.4}, "range_over_the_methods_kJ_per_mol": 23.3, "that_range_as_percent_of_ωB97M-V's_barrier": 28, "by_ωB97M-V_it_runs": "from the separate reactants to saddle 2", "its_parts_by_ωB97M-V_kJ_per_mol": {"energy_in_a_vacuum": -56.3, "the_continuum": 74.7, "zero_point_energy": 10.8, "thermal_enthalpy": -0.5, "minus_T_times_entropy": 54.2}, "the_same_rise_by_the_structures'_B3LYP-D4_kJ_per_mol": 104.2}, "rates": [{"celsius": 25, "barrier_by_ωB97M-V_kJ_per_mol": 82.8, "log10_of_the_rate_per_second_with_1_mol_per_L_of_etchant_with_its_parts_together": {"ωB97M-V": -1.7, "PBE0-D3(BJ)": -2.2, "r²SCAN-D4": -3.2, "LC-ωPBE-D3(BJ)": -4.5, "ωB97M-V in C-PCM": -0.4}}, {"celsius": 80, "barrier_by_ωB97M-V_kJ_per_mol": 92.9, "log10_of_the_rate_per_second_with_1_mol_per_L_of_etchant_with_its_parts_together": {"ωB97M-V": -0.9, "PBE0-D3(BJ)": -1.3, "r²SCAN-D4": -2.0, "LC-ωPBE-D3(BJ)": -3.2, "ωB97M-V in C-PCM": 0.2}}], "another_path": {"mechanism": "direct: no adduct of the new group was found to lie on the path", "points": ["the reactants' complex", {"point": "saddle 4", "what": "Between the two ends of its descents, Ge2–O4 forms and Ge2–Si3 breaks.", "unstable_mode_per_cm": "47i", "that_mode_mostly_changes": ["Ge2–Si3"], "free_energy_at_25_C_kJ_per_mol": {"ωB97M-V": 84.4, "PBE0-D3(BJ)": 90.6, "r²SCAN-D4": 91.0, "LC-ωPBE-D3(BJ)": 102.8, "ωB97M-V in C-PCM": 75.8}, "energy_without_thermal_terms_by_ωB97M-V_kJ_per_mol": 20.6, "centre": "Ge2", "centre's_charge": 1.13, "centre's_neighbours": [{"atoms": "Ge2–Si3", "group": "SiH₃, which leaves", "length_ang": 3.47, "bond_order": 0.15, "charge": -0.29}, {"atoms": "Ge2–O1", "group": "OH", "length_ang": 1.81, "bond_order": 0.73, "charge": -0.86, "hydrogen_bonds_accepted": 1, "angle_from_the_leaving_atom": 72}, {"atoms": "Ge2–O4", "group": "OH", "length_ang": 1.842, "bond_order": 0.67, "charge": -0.82, "hydrogen_bonds_accepted": 2, "angle_from_the_leaving_atom": 168}, {"atoms": "Ge2–H14", "group": "H", "length_ang": 1.532, "bond_order": 0.9, "charge": -0.1, "angle_from_the_leaving_atom": 80}, {"atoms": "Ge2–H15", "group": "H", "length_ang": 1.53, "bond_order": 0.89, "charge": -0.12, "angle_from_the_leaving_atom": 78}]}, "intermediate 2", "saddle 3", "the products' complex"], "barrier_at_25_C_kJ_per_mol": {"ωB97M-V": 84.4, "PBE0-D3(BJ)": 90.6, "r²SCAN-D4": 91.7, "LC-ωPBE-D3(BJ)": 102.8, "ωB97M-V in C-PCM": 75.8}}, "net_reaction": {"about": "That bond's reaction with the neutral reagent, between separate molecules in the continuum with no explicit water, each at 1 mol/L but for water, which is pure. Against eight measured equilibria, ωB97M-V's net reactions are 28 kJ/mol (109%) too favourable for the four in which HF replaces a borate's OH, and 6 (47%) off on average for the rest.", "smiles": "O + [OH][GeH2][SiH3] >> [OH][GeH2][OH] + [SiH4]", "free_energy_at_25_C_kJ_per_mol": {"ωB97M-V": -36.8, "PBE0-D3(BJ)": -22.3, "r²SCAN-D4": -33.7, "LC-ωPBE-D3(BJ)": -29.0, "CCSD(T)": -31.3, "ωB97M-V in C-PCM": -36.5}, "energy_without_thermal_terms_by_ωB97M-V_kJ_per_mol": -22.5}, "starts_in_the_search": 8585, "series": ["Ge–SiH₃, with H or OH on the centre, in which what changes is the number of OH groups on the centre", "MH₂(OH)–M′H₃, in which what changes is the elements M and M′", "GeH₂(OH)–SiH₃ with each etchant"], "structures_ang": {"the separate cluster": ["O 0.934 -1.454 -1.025", "Ge 0.444 0.295 -0.756", "Si -0.856 0.219 1.249", "H 1.469 -1.551 -1.828", "H -0.347 0.748 -2.002", "H 1.740 1.126 -0.638", "H -2.026 -0.675 1.054", "H -1.332 1.587 1.578", "H -0.026 -0.295 2.367"], "the reactants' complex": ["O 1.142 -1.804 0.980", "Ge 2.401 -0.548 0.976", "Si 3.158 -0.165 -1.272", "O -2.266 -2.840 -0.002", "C 0.143 2.674 -0.758", "N -1.183 2.026 -0.499", "C -1.112 0.572 -0.858", "C -1.527 2.165 0.953", "C -2.237 2.694 -1.329", "O 1.762 -4.141 1.968", "O 0.215 -2.600 -1.301", "O -1.125 -1.493 2.191", "H -1.979 -2.371 0.814", "H 3.590 -1.007 1.867", "H 1.834 0.758 1.599", "H 4.202 0.896 -1.312", "H 3.748 -1.410 -1.835", "H 2.040 0.256 -2.155", "H -1.452 -2.828 -0.555", "H 0.896 2.183 -0.131", "H 0.067 3.737 -0.501", "H 0.390 2.552 -1.819", "H -2.092 0.119 -0.670", "H -0.351 0.093 -0.235", "H -0.847 0.486 -1.917", "H -0.742 1.679 1.544", "H -2.494 1.679 1.130", "H -1.584 3.232 1.198", "H -3.199 2.209 -1.126", "H -1.969 2.582 -2.387", "H -2.277 3.755 -1.055", "H 1.540 -3.221 1.607", "H 1.615 -4.076 2.922", "H 0.626 -2.286 -0.421", "H 0.649 -3.443 -1.496", "H -1.369 -0.558 2.142", "H -0.212 -1.554 1.742"], "saddle 1": ["O 0.023 -3.851 -1.467", "Ge -0.946 -2.251 -1.610", "Si 0.278 -0.850 -3.100", "O -2.289 0.029 -1.629", "C 0.615 0.898 0.832", "N 1.600 0.034 1.563", "C 2.339 -0.827 0.583", "C 0.869 -0.836 2.540", "C 2.576 0.901 2.298", "O -1.458 2.312 -1.591", "O -3.191 0.325 0.923", "O -2.210 2.993 0.830", "H 0.150 -4.265 -2.335", "H -2.324 -2.716 -2.125", "H -0.956 -1.884 -0.123", "H 0.793 0.354 -2.404", "H 1.449 -1.584 -3.660", "H -0.579 -0.426 -4.237", "H -2.938 -0.028 -2.344", "H -0.093 0.251 0.305", "H 0.088 1.520 1.564", "H 1.161 1.525 0.119", "H 1.616 -1.474 0.075", "H 3.069 -1.431 1.133", "H 2.845 -0.177 -0.140", "H 0.342 -0.192 3.253", "H 1.600 -1.466 3.060", "H 0.155 -1.456 1.985", "H 3.286 0.255 2.827", "H 2.022 1.525 3.009", "H 3.102 1.529 1.568", "H -0.495 2.281 -1.684", "H -1.862 1.134 -1.645", "H -2.923 0.134 -0.014", "H -2.924 1.263 1.032", "H -2.895 3.669 0.721", "H -1.894 2.783 -0.111"], "intermediate 1": ["O -1.421 -3.463 -1.480", "Ge -1.828 -1.549 -1.471", "Si -0.320 -0.820 -3.169", "O -2.261 0.628 -1.265", "C 1.059 0.795 0.606", "N 1.650 -0.344 1.382", "C 1.951 -1.482 0.453", "C 0.672 -0.795 2.425", "C 2.916 0.107 2.046", "O -0.710 2.707 -1.671", "O -2.576 1.112 1.293", "O -1.278 3.577 0.935", "H -1.552 -3.840 -2.363", "H -1.459 -1.455 0.015", "H -3.326 -1.691 -1.821", "H 0.734 0.058 -2.595", "H 0.366 -1.954 -3.851", "H -1.045 -0.041 -4.208", "H -3.064 0.815 -1.770", "H 1.782 1.111 -0.154", "H 0.135 0.451 0.132", "H 0.847 1.616 1.299", "H 1.015 -1.805 -0.015", "H 2.391 -2.300 1.035", "H 2.657 -1.131 -0.309", "H 0.463 0.048 3.093", "H 1.118 -1.627 2.985", "H -0.245 -1.121 1.921", "H 2.678 0.937 2.722", "H 3.618 0.434 1.270", "H 3.334 -0.737 2.609", "H 0.196 2.383 -1.785", "H -1.276 1.875 -1.548", "H -2.484 0.896 0.306", "H -1.999 0.476 1.740", "H -1.743 2.748 1.190", "H -0.993 3.381 0.014"], "saddle 2": ["O 2.022 -0.893 1.909", "Ge 1.939 0.932 1.890", "Si 3.404 0.159 -1.023", "O 1.057 1.197 3.482", "C -0.562 1.339 -1.791", "N -1.027 -0.084 -1.862", "C -2.520 -0.117 -1.989", "C -0.614 -0.810 -0.616", "C -0.409 -0.749 -3.054", "O -2.944 1.393 1.705", "O -0.245 -2.358 2.287", "O -1.385 -0.073 3.412", "H 2.468 -1.093 1.055", "H 0.939 1.512 0.897", "H 3.316 1.581 2.052", "H 3.137 1.570 -1.544", "H 3.066 -0.579 -2.317", "H 4.921 0.176 -1.203", "H 1.604 0.972 4.251", "H 0.531 1.345 -1.708", "H -0.880 1.854 -2.705", "H -1.010 1.810 -0.910", "H -2.841 -1.164 -2.041", "H -2.804 0.416 -2.905", "H -2.956 0.373 -1.111", "H -1.068 -0.311 0.247", "H 0.479 -0.776 -0.541", "H -0.963 -1.846 -0.687", "H -0.760 -1.787 -3.094", "H 0.682 -0.718 -2.942", "H -0.718 -0.206 -3.955", "H -2.437 1.507 0.888", "H -2.358 0.846 2.288", "H 0.604 -1.868 2.138", "H -0.034 -3.029 2.954", "H -0.534 0.418 3.508", "H -1.102 -0.937 3.034"], "intermediate 2": ["O 0.713 2.491 -1.771", "Ge -1.048 2.893 -1.893", "Si -2.243 -1.110 -2.134", "O 1.451 3.149 0.797", "C 1.097 -0.299 0.682", "N 0.688 -1.633 1.231", "C -0.721 -1.548 1.738", "C 1.603 -2.014 2.355", "C 0.770 -2.666 0.148", "O -1.942 1.858 -0.712", "O -0.966 2.298 1.789", "O 1.299 0.042 -2.912", "H 1.065 2.707 -0.870", "H -1.432 2.535 -3.329", "H -1.282 4.331 -1.424", "H -2.601 -2.425 -1.446", "H -0.961 -1.626 -2.800", "H -3.143 -1.287 -3.356", "H 2.145 2.583 1.165", "H 0.402 -0.025 -0.119", "H 2.118 -0.379 0.292", "H 1.051 0.437 1.492", "H -1.008 -2.529 2.135", "H -0.760 -0.787 2.526", "H -1.373 -1.265 0.903", "H 2.628 -2.061 1.968", "H 1.525 -1.253 3.140", "H 1.293 -2.993 2.739", "H 1.807 -2.717 -0.205", "H 0.459 -3.631 0.564", "H 0.105 -2.369 -0.670", "H -2.060 0.917 -1.075", "H 0.617 2.855 1.242", "H -1.381 2.088 0.913", "H -1.508 3.010 2.159", "H 1.108 0.901 -2.467", "H 0.484 -0.478 -2.794"], "saddle 3": ["O 0.472 -2.068 -1.252", "Ge 2.236 -1.815 -0.870", "Si 2.913 1.397 1.736", "O 2.629 -0.089 -0.949", "C -0.781 1.188 -0.172", "N -1.599 0.628 0.954", "C -2.143 1.752 1.783", "C -0.737 -0.251 1.810", "C -2.732 -0.175 0.392", "O -1.238 -3.608 0.176", "O -0.342 -0.602 -3.442", "O 1.389 1.379 -2.751", "H 0.178 -1.601 -2.072", "H 2.372 -2.366 0.559", "H 3.052 -2.584 -1.928", "H 2.721 0.579 2.995", "H 1.941 2.530 1.982", "H 4.233 2.076 2.029", "H 2.736 0.502 0.160", "H -0.389 0.353 -0.760", "H -1.427 1.824 -0.788", "H 0.042 1.773 0.252", "H -1.300 2.328 2.182", "H -2.737 1.326 2.601", "H -2.769 2.384 1.144", "H -0.324 -1.050 1.185", "H 0.069 0.357 2.233", "H -1.357 -0.671 2.611", "H -2.315 -0.987 -0.215", "H -3.318 -0.582 1.225", "H -3.352 0.485 -0.226", "H -1.640 -3.023 0.834", "H -0.627 -3.021 -0.337", "H -0.079 -0.987 -4.292", "H 0.284 0.155 -3.296", "H 1.898 0.836 -2.072", "H 2.042 1.630 -3.421"], "the products' complex": ["O 0.011 -2.830 1.260", "Ge 1.127 -3.140 -0.181", "Si 3.122 0.026 1.992", "O 0.638 -2.177 -1.551", "C -0.924 0.478 0.517", "N -0.898 1.905 0.057", "C -1.117 1.953 -1.425", "C 0.432 2.512 0.385", "C -1.983 2.674 0.748", "O -1.857 -1.834 -2.129", "O -2.639 -2.774 0.383", "O 2.042 -0.111 -2.300", "H 0.218 -1.985 1.690", "H 2.549 -2.775 0.305", "H 0.915 -4.653 -0.394", "H 3.325 1.310 2.708", "H 1.777 -0.506 2.313", "H 4.158 -0.947 2.418", "H 1.512 -0.910 -1.968", "H -1.904 0.052 0.276", "H -0.135 -0.072 -0.005", "H -0.752 0.457 1.600", "H -0.316 1.384 -1.912", "H -2.092 1.505 -1.648", "H -1.093 3.001 -1.746", "H 1.210 1.944 -0.136", "H 0.432 3.555 0.048", "H 0.581 2.460 1.471", "H -2.947 2.217 0.499", "H -1.807 2.629 1.830", "H -1.950 3.713 0.399", "H -0.870 -1.994 -1.916", "H -2.476 -2.450 -0.532", "H -2.062 -2.440 -2.855", "H -1.733 -2.809 0.766", "H 2.278 0.378 -1.499", "H 3.228 0.257 0.531"], "saddle 4": ["O 1.137 -0.141 1.789", "Ge 2.508 -0.304 0.618", "Si 1.776 3.070 0.964", "O 2.578 -2.144 0.668", "C -0.572 1.719 -1.857", "N -1.697 0.920 -1.272", "C -2.919 1.080 -2.125", "C -1.986 1.408 0.116", "C -1.307 -0.526 -1.220", "O 1.645 -3.340 3.047", "O 0.295 -3.389 -0.280", "O -0.791 -2.117 2.014", "H 0.993 0.838 1.813", "H 3.847 0.202 1.164", "H 2.133 0.082 -0.814", "H 2.626 4.014 1.812", "H 0.593 4.013 0.757", "H 2.465 3.350 -0.371", "H 3.398 -2.488 0.280", "H -0.378 1.354 -2.873", "H -0.867 2.774 -1.878", "H 0.315 1.583 -1.227", "H -3.733 0.494 -1.682", "H -2.690 0.713 -3.133", "H -3.186 2.143 -2.156", "H -2.286 2.461 0.058", "H -1.075 1.306 0.715", "H -2.796 0.800 0.537", "H -2.137 -1.096 -0.790", "H -0.417 -0.622 -0.591", "H -1.093 -0.867 -2.240", "H 0.725 -3.035 2.911", "H 2.102 -2.962 2.265", "H 1.155 -2.991 -0.002", "H 0.413 -4.343 -0.160", "H -0.191 -1.338 1.945", "H -0.586 -2.622 1.198"]}, "run_times": ["search by a learned potential (OrbMol-v2) plus a model of solvation (37 atoms): 893 s on 32 vCPUs (Intel Xeon).", "convergence of saddles, with the descents to their ends, by B3LYP-D4 in C-PCM water, in PySCF, 4 runs (37 atoms): 1,245 to 1,779 s each on 16 vCPUs (AMD EPYC).", "relaxation of the lowest candidates by B3LYP-D4 in C-PCM water, in PySCF, 4 runs (37 atoms): 790 to 1,007 s each on 16 vCPUs (AMD EPYC).", "vibrations by B3LYP-D4 in C-PCM water, in PySCF, 8 runs (37 atoms): 1,019 to 1,474 s each on 32 vCPUs (AMD EPYC, Intel Xeon).", "search by a learned potential (OrbMol-v2) plus a model of solvation, 4 runs (3 to 9 atoms): 10 to 135 s each on 4 vCPUs (AMD EPYC).", "relaxation of the lowest candidates by B3LYP-D4 in C-PCM water, in PySCF, 4 runs (3 to 9 atoms): 15 to 50 s each on 4 vCPUs (AMD EPYC).", "vibrations by B3LYP-D4 in C-PCM water, in PySCF, 4 runs (3 to 9 atoms): 7 to 107 s each on 4 vCPUs (AMD EPYC).", "search by a learned potential (OrbMol-v2) plus a model of solvation (28 atoms): 2,044 s on 16 vCPUs (AMD EPYC).", "relaxation of the lowest candidates by B3LYP-D4 in C-PCM water, in PySCF (28 atoms): 419 s on 8 vCPUs (AMD EPYC).", "vibrations by B3LYP-D4 in C-PCM water, in PySCF (28 atoms): 659 s on 16 vCPUs (AMD EPYC).", "def2-TZVPD single points in PySCF, in four functionals in SMD water, and in ωB97M-V also in C-PCM and a vacuum, 8 runs (37 atoms): 896 to 1,268 s each on 8 vCPUs (AMD EPYC, Intel Xeon).", "def2-TZVPD single points in PySCF, in four functionals in SMD water, and in ωB97M-V also in C-PCM and a vacuum, 5 runs (3 to 28 atoms): 18 to 758 s each on 4 vCPUs (AMD EPYC)."]}